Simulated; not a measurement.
{"formula": "Mn6RuPt", "space_group": "P4/mmm", "property": "orbital make-up of the electronic states", "method": {"name": "r²SCAN, with Löwdin's projections of the states", "program": "our DFT code", "known_error": "In our tests on 61 crystals, our DFT code and VASP agreed within 0.05 eV on a centre and 1 point on a share nine times in ten, but another choice of orbitals often changes a share by 10 to 60% of itself, and typically moves a centre by 0.1 eV, or by 0.3 for an early metal's d and 0.7 for a metal's p."}, "notes": ["Our DFT code projects the states on free atoms' orbitals, made orthogonal by Löwdin's method, and our own script averages over energy, so counts and shares are approximate.", "A shell's centre is the mean energy of the middle 80% of its filled states, over all its element's atoms, and its marks are the means around their 10% and 90% points. Its count includes its share of the bonds, so a formally empty shell has one too.", "Energies are from the Fermi level, and states are counted down to −12 eV. A shell may have gaps between its marks, so its centre is a mean and needn't be a level. Weight in a distant band can pull a mark far out, and the centre too.", "Densities of states are of both spins, and are converged to about 5%, except beside narrow peaks and in dips. Those at the Fermi level are averaged over about 0.1 eV, so beside a steep edge they take in its tail.", "The rest of the states lies in shells that aren't named, such as most elements' outer s, or in no orbital, as between the atoms. Most metals' empty p shells aren't projected on, so their neighbours' counts and shares take in part of that weight.", "These states are calculated without spin–orbit coupling, which would split Pt 5d.", "The remaining notes are on the crystal's structure and ground state.", "r²SCAN can give a metal moments that are too large, or that the real one lacks, and can choose the wrong order.", "r²SCAN's large moments on Mn made several metals' volumes over 5% too large in our tests."], "caution": "The crystal's structure or ground state is in some doubt; see the notes after the results.", "structure": {"cell": {"a": 3.815, "c": 7.765}, "sites": [["Mn", "1a", 0, 0, 0], ["Mn", "1b", 0, 0, 0.5], ["Mn", "4i", 0, 0.5, 0.2459], ["Ru", "1c", 0.5, 0.5, 0], ["Pt", "1d", 0.5, 0.5, 0.5]], "relaxed_in": "r²SCAN", "starting_structure": "a calculated one from the Alexandria database"}, "values": {"filled_shells": {"Mn 3d": {"electrons_per_atom": 5.6, "centre_eV": -3.28, "lower_mark_eV": -4.9, "upper_mark_eV": -1.3}, "Ru 4d": {"electrons_per_atom": 7.7, "centre_eV": -2.34, "lower_mark_eV": -4.6, "upper_mark_eV": -0.7}, "Pt 5d": {"electrons_per_atom": 9.1, "centre_eV": -4.07, "lower_mark_eV": -5.6, "upper_mark_eV": -2.0}}, "states_at_the_fermi_level_per_eV_per_atom": 0.41, "mean_states_per_eV_per_atom_in_ranges_from_the_fermi_level": {"−1.5 to 0 eV": 0.72, "−0.3 to 0 eV": 0.43, "0 to 0.3 eV": 0.43, "0 to 1.5 eV": 0.97}, "shares_at_the_fermi_level_percent": {"Mn 3d": 61, "Ru 4d": 14, "Pt 5d": 3, "the rest": 22}, "states_at_the_fermi_level_per_eV_per_atom_of_its_element": {"Mn 3d": 0.33, "Ru 4d": 0.47, "Pt 5d": 0.11}}, "ground_state": {"method": "r²SCAN", "program": "our DFT code", "energy_above_hull_meV_per_atom": 9, "magnetic_order": "ferrimagnetic"}, "notes_on_the_results": {"notes": ["Within 1.5 eV of the Fermi level the density of states, per eV and atom and averaged over about 0.1 eV, is highest (1.47) at +1.00 eV. Within 1.5 eV of the Fermi level it is lowest (0.41) at the Fermi level.", "The remaining notes are on the crystal's structure and ground state.", "A non-collinear magnetic order, of which none was calculated, is likely to be lower.", "In its magnetic order, a distortion strains the crystal by up to 1.8%, which is averaged out in the structure that is given."]}, "run_times": {"this_property": ["Our DFT code, r²SCAN single point with density of states (8 atoms, 450 k-points, 2,754-point k-mesh for the density of states, spin-polarised): 54 s on 16 vCPUs (AMD EPYC)."]}}